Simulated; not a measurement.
{"formula": "(O2)ZrF5", "space_group": "Cmmm", "property": "band gap", "method": {"name": "HSE06, without phonons or spin–orbit coupling", "program": "dft", "known_error": "We have no test on such magnets, and in our tests on 44 magnetic insulators of 3d metals HSE06 missed the measured gap by 0.7 eV on average."}, "notes": ["The least direct gap is taken within one spin.", "Coordinates of k are in the reciprocal axes of the conventional cell.", "The remaining notes are on the crystal's structure and ground state.", "r²SCAN+rVV10 can choose the wrong magnetic order, or give one to a crystal that really has none."], "caution": "The crystal's structure or ground state is in some doubt; see the notes after the results.", "structure": {"cell": {"a": 6.711, "b": 9.348, "c": 7.079}, "sites": [["Zr", "4i", 0, 0.3074, 0], ["O", "4j", 0, 0.4388, 0.5], ["O", "4k", 0, 0, 0.419], ["F", "4l", 0, 0.5, 0.164], ["F", "8n", 0, 0.2462, 0.2788], ["F", "8p", 0.1981, 0.1312, 0]], "relaxed_in": "r²SCAN+rVV10", "starting_structure": "a calculated one from the Alexandria database"}, "values": {"band_gap_eV": 1.1, "gap_type": "indirect", "valence_top_at": "Γ", "conduction_bottom_at": "zone-boundary point k = (0, 1, 0.5)", "least_direct_gap_eV": 1.21, "least_direct_gap_at": "Γ", "sizes_of_the_largest_moments_within_atomic_spheres_μB": {"O": 0.3}}, "ground_state": {"method": "r²SCAN+rVV10", "program": "dft", "energy_above_hull_meV_per_atom": 67, "band_gap_eV": 0.13, "magnetic_order": "ferromagnetic", "kind_of_order_is_decided_in_this_method": false}, "notes_on_the_results": {"notes": ["Both edges belong to the majority spin.", "The remaining notes are on the crystal's structure and ground state.", "The magnetic order is undecided, since the lowest states are too close to rank with confidence.", "The gap depends on the order: in r²SCAN+rVV10 and on the same k-points, another state, with opposed spins and no net moment, has a gap that is 0.08 eV wider."]}, "run_times": {"this_property": ["HSE06 single point with band energies, 2 runs (16 atoms, 45 k-points, spin-polarised): 43 s (bands at 7 k-points) and 53 s (bands at 9 k-points) on 16 vCPUs (AMD EPYC)."]}}